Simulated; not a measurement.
{"formula": "AgTi(SO4)2", "space_group": "C2/m", "property": "refractive index and optical absorption", "method": {"name": "r²SCAN+U by independent particles, moved to HSE06's gap, without excitons, local fields, phonons or spin–orbit coupling", "program": "dft", "known_error": "We have no test on magnets, and in our tests on 54 other crystals with direct gaps over 1.2 eV, it missed the refractive index measured below the gap by 3% on average."}, "notes": ["In a magnet one shift for all transitions is crude, and those within an ion's own shell, which colour many such crystals, are missing.", "The onsets share the error of HSE06's gap. In our tests on seven magnetic oxides of Ti or V, HSE06's gap was 0.9 to 2.2 eV wider than the measured one.", "The remaining notes are on the crystal's structure and ground state.", "r²SCAN+U can choose the wrong magnetic order, or give one to a crystal that really has none.", "A U can give moments to a compound with one d electron that really has none, as it does the metal SrVO₃, and VO₂, whose ions really pair."], "values": {"refractive_index_at_long_wavelengths": 1.72, "electronic_permittivity": 2.97, "refractive_index_at_589_nm": 1.75, "refractive_index_at_589_nm_by_polarisation": {"at 7° from b": 1.74, "at 38° from c": 1.75, "at 39° from a": 1.75}, "birefringence_at_long_wavelengths": 0.014, "birefringence_at_589_nm": 0.014, "abbe_number": 39, "onset_of_direct_absorption_at_1_per_μm_eV": 3.32, "onset_above_band_gap_eV": 0.11, "onset_of_direct_absorption_at_10_per_μm_eV": 5.65, "direct_absorption_at_589_nm_per_μm": 0, "efficiency_of_an_ideal_solar_cell_0.5_μm_thick_by_direct_absorption_percent": 0.6}, "structure": {"cell": {"a": 8.233, "b": 5.297, "c": 7.236, "beta": 90.23}, "sites": [["Ag", "2a", 0, 0, 0], ["Ti", "2c", 0, 0, 0.5], ["S", "4i", 0.3528, 0, 0.2815], ["O", "4i", 0.2378, 0, 0.4388], ["O", "4i", 0.2749, 0, 0.1025], ["O", "8j", 0.0413, 0.2718, 0.6989]], "relaxed_in": "r²SCAN+U (U = 1.4 eV on Ti)", "starting_structure": "a calculated one from the Alexandria database"}, "ground_state": {"method": "r²SCAN+U", "program": "dft", "energy_above_hull_meV_per_atom": 16, "magnetic_order": "antiferromagnetic"}, "notes_on_the_results": {"notes": ["Every transition is moved up by 1.23 eV, which makes the least direct gap 3.21 eV, as in HSE06. That is also its band gap.", "The transition across r²SCAN+U's least direct gap is forbidden or nearly so: its Kane energy 2|p|²/m is under 0.01 eV. No transition at that point up to 3.0 eV higher has a mean Kane energy of 1 eV.", "Some polarisation reaches 1 per μm at 3.29 eV, and each has done so by 4.12 eV. But they don't all reach it at once until 4.29 eV.", "Up to 10 eV, the mean ε₂, smoothed by 0.1 eV, has peaks of 0.43 at 5.0 eV, 1.8 at 6.0 eV and 1.6 at 7.8 eV."]}, "run_times": {"this_property": ["HSE06 single point with band energies (24 atoms, 30 k-points, bands at 8 k-points, spin-polarised): 76 s on 16 vCPUs (AMD EPYC).", "r²SCAN+U single point with independent-particle optics (24 atoms, 144 k-points, 72-point k-mesh for the optics, 171 bands, k·p interpolation between the k-points, spin-polarised): 1.7 min on 16 vCPUs (AMD EPYC).", "r²SCAN+U single point with independent-particle optics (24 atoms, 144 k-points, 1 k-point for the optics, 44 empty bands, spin-polarised): 91 s on 16 vCPUs (AMD EPYC).", "Together these used 71 vCPU-minutes."]}}